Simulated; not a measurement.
{"formula": "HfTiV4", "space_group": "F-43m", "property": "Bader charges", "method": {"name": "r²SCAN, with Bader's analysis of the density", "program": "our DFT code", "known_error": "In our tests on over 100 crystals, our DFT code's and VASP's mean charges of an element differed by 0.01 e in the median, and by about 0.3 e at most, in perchlorates, where our DFT code's match a calculation with all the electrons."}, "notes": ["Sites are numbered by element in the order of the structure's list, and are given only where an element's atoms differ by 0.05 e or more.", "A range is over the atoms of one site, which the magnetic order or its distortion makes unlike.", "A Bader charge is not an oxidation state: in a salt it's usually smaller, and in an alloy it also counts how the atoms share the space.", "Our own script averages the atoms' charges, and gives any maximum of the density on a bond between two like atoms of a non-metal or metalloid to those atoms.", "Electrons between the atoms, as in an electride, count as an atom's unless the density has a maximum there.", "The values leave out spin–orbit coupling.", "The remaining notes are on the crystal's structure and ground state.", "r²SCAN can give a metal moments that are too large, or that the real one lacks, and can choose the wrong order."], "caution": "The crystal's structure or ground state is in some doubt; see the notes after the results.", "values": {"mean_charges_e": {"Hf": 0.94, "Ti": 1.1, "V": -0.51}, "charges_of_unlike_sites_e": {"V": {"from": -0.53, "to": -0.46}}, "mean_basin_volumes_Å3": {"Hf": 16.9, "Ti": 12.3, "V": 16.8}}, "structure": {"cell": {"a": 7.276}, "sites": [["Hf", "4a", 0, 0, 0], ["Ti", "4c", 0.25, 0.25, 0.25], ["V", "16e", 0.6253, 0.6253, 0.6253]], "relaxed_in": "r²SCAN", "starting_structure": "a calculated one from the Alexandria database"}, "ground_state": {"method": "r²SCAN", "program": "our DFT code", "energy_above_hull_meV_per_atom": 82, "magnetic_order": "antiferromagnetic", "kind_of_order_is_decided_in_this_method": false}, "notes_on_the_results": {"notes": ["The remaining notes are on the crystal's structure and ground state.", "The magnetic order is undecided, since the lowest states are too close to rank with confidence.", "In its magnetic order, a distortion strains the crystal by up to 1.1% and shifts atoms by up to 0.03 Å, which is averaged out in the structure that is given."]}, "run_times": {"this_property": ["Our DFT code, r²SCAN single point with Bader charges (12 atoms, 512 k-points, spin-polarised): 53 s on 16 vCPUs (Intel Xeon)."]}}